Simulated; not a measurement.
{"formula": "Na2Ca3Br6Cl2", "space_group": "R-3m", "property": "spin–orbit splittings at the band edges", "method": {"name": "r²SCAN with spin–orbit coupling", "program": "dft", "known_error": "In our tests on 11 semiconductors with no atom heavier than tellurium, r²SCAN's split-off energies were typically 5% under the measured ones (in Carrier and Wei, arXiv:cond-mat/0403409), while its gaps are usually too narrow, and its spin splittings have had only one test against measurement (Sakano et al., arXiv:1205.3005)."}, "notes": ["The bands, and so the gap, were made self-consistent with spin–orbit coupling, with no atom moved.", "The crystal has an inversion, which with time reversal keeps every level twofold, so no band's spins are split.", "Coordinates of k are in the reciprocal axes of the conventional cell.", "The remaining notes are on the crystal's structure and ground state.", "The gap of a halide in r²SCAN+rVV10 is typically 25 to 35% too narrow, by our tests."], "structure": {"cell": {"a": 8.171, "c": 21.35}, "sites": [["Na", "6c", 0, 0, 0.3386], ["Ca", "9d", 0.5, 0, 0.5], ["Br", "18h", 0.1629, 0.8371, 0.2454], ["Cl", "6c", 0, 0, 0.1014]], "relaxed_in": "r²SCAN+rVV10", "starting_structure": "a calculated one, made by putting other elements into a structure from the Materials Project or the Crystallography Open Database and relaxing it with the learned potential PET-OMat"}, "values": {"r²SCAN_gap_without_the_coupling_eV": 5.41, "r²SCAN_gap_with_the_coupling_eV": 5.31, "valence_top_at": "zone-boundary point k = (0, 0, 1.5)", "conduction_bottom_at": "Γ", "valence_spin_splitting_meV": 0, "valence_spin_splitting_coefficient_α_eV_Å": 0, "conduction_spin_splitting_meV": 0, "conduction_spin_splitting_coefficient_α_eV_Å": 0}, "ground_state": {"method": "r²SCAN+rVV10", "program": "dft", "energy_above_hull_meV_per_atom": 26, "magnetic_order": "none"}, "notes_on_the_results": {"notes": ["Without the coupling, neither edge is a threefold level that lies clear of the other bands, so no split-off energy is given."]}, "run_times": {"this_property": ["r²SCAN single point, 2 runs (13 atoms): 11 s (3×3×3 k-mesh) and 21 s (100 k-points) on 4 vCPUs (Intel Xeon).", "r²SCAN single point with band energies, 2 runs (13 atoms, 3×3×3 k-mesh): 16 s (bands at 19 k-points) and 26 s (bands at 36 k-points) on 4 vCPUs (Intel Xeon).", "r²SCAN+SOC single point with band energies (13 atoms, 3×3×3 k-mesh, with a search for the band edges over many further k-points): 10 s on 16 vCPUs (AMD EPYC).", "Together these used 7.6 vCPU-minutes."]}}